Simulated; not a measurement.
{"formula": "TiNbSi2Sb2", "space_group": "P4mm", "property": "relaxed structure and formation energy", "method": {"name": "r²SCAN", "program": "dft", "known_error": "On compounds other than oxides and halides in our tests, it missed measured formation enthalpies by 0.06 eV per atom and volumes by 1.6% on average. Its competing phases and elements may have used any of our builds. Put on one zero, their energies agreed within 0.13 meV per atom in nine of ten, but about one magnetic run in fifty ended in another state."}, "notes": ["A learned potential took the relaxation's first steps, and DFT finished it. No distortion of lower symmetry was looked for, except any that an order of spins or orbitals brings, so the crystal may be unstable against one.", "The values with spin–orbit coupling rest on a further run, with no atom moved. All the others leave it out.", "The hull is built from a list of measured and predicted phases of these elements, in the same method. Most of those were relaxed by a learned potential and then loosely by DFT, which in a few left the potential's cell as it was.", "In our tests the cohesive energies of 22 transition metals missed by 0.4 eV per atom on average, and a compound carries its elements' errors in proportion.", "The states at the Fermi level are averaged over about 0.1 eV.", "A label such as Sb1 counts that element's sites, in the structure's order.", "Our list of phases has no other structure of this formula, so none was compared."], "values": {"formation_energy_eV_per_atom": -0.477, "energy_above_hull_meV_per_atom": 24, "cohesive_energy_eV_per_atom": 4.73, "band_gap_eV": 0.0, "states_at_fermi_level_per_eV_per_atom": 0.31, "unenhanced_sommerfeld_coefficient_mJ_per_K2_per_mol_of_atoms": 0.72, "density_g_per_cm3": 6.74, "volume_Å3_per_atom": 18.08, "magnetic_order": "none", "formation_energy_with_spin_orbit_eV_per_atom": -0.476, "band_gap_with_spin_orbit_eV": 0.0, "states_at_fermi_level_with_spin_orbit_per_eV_per_atom": 0.32, "dimensions_of_bonding": 3, "is_polar": true, "nearest_neighbours_Å": {"Si–Si": 2.57, "Ti–Si": 2.67, "Nb–Si": 2.69, "Ti–Sb": 2.81, "Nb–Sb": 2.85}, "neighbours": {"Ti": "4 Si at 2.67 Å and 5 Sb (4 at 2.81 and 1 at 3.04 Å)", "Nb": "4 Si at 2.69 Å and 5 Sb (4 at 2.85 and 1 at 3.15 Å)", "Si": "4 Si at 2.57 Å, 2 Ti at 2.67 Å and 2 Nb at 2.69 Å", "Sb1": "4 Nb at 2.85 Å, 1 Ti at 3.04 Å and 4 Sb at 3.20 Å", "Sb2": "4 Ti at 2.81 Å, 1 Nb at 3.15 Å and 4 Sb at 3.20 Å"}, "shortest_distances_of_other_pairs_Å": {"Si–Sb": 3.58, "Ti–Ti": 3.63, "Nb–Nb": 3.63}, "lowest_mixture_of_other_formulas": [{"formula": "Ti3Nb2Si4", "space_group": "P4_12_12", "share_of_atoms": 0.5, "formation_energy_eV_per_atom": -0.824, "structure_is_by_analogy": true}, {"formula": "Sb", "share_of_atoms": 0.333}, {"formula": "NbSi2", "space_group": "P6_422", "share_of_atoms": 0.167, "formation_energy_eV_per_atom": -0.535, "structure_is_from": "the Materials Project"}], "energy_above_that_mixture_meV_per_atom": 24}, "structure": {"cell": {"a": 3.633, "c": 8.222}, "sites": [["Ti", "1a", 0, 0, 0], ["Nb", "1b", 0.5, 0.5, 0.4792], ["Si", "2c", 0.5, 0, 0.2375], ["Sb", "1a", 0, 0, 0.6299], ["Sb", "1b", 0.5, 0.5, 0.8619]], "relaxed_in": "r²SCAN", "before_relaxation": {"source": "a calculated one from the Open Quantum Materials Database", "space_group": "P4mm", "cell": {"a": 3.64, "c": 8.242}, "sites": [["Ti", "1a", 0, 0, 0], ["Nb", "1b", 0.5, 0.5, 0.4784], ["Si", "2c", 0.5, 0, 0.2368], ["Sb", "1a", 0, 0, 0.6303], ["Sb", "1b", 0.5, 0.5, 0.8625]]}}, "notes_on_the_results": {"notes": ["The formation energy is relative to ω-Ti (lower in r²SCAN than its usual form), bcc Nb, diamond Si and rhombohedral Sb.", "No lower state came from starting with parallel or opposed spins."]}, "run_times": {"relaxation_and_ground_state": ["The learned potential PET-MAD, first guess at the structure, which DFT may not use (6 atoms): 12 s on 4 vCPUs (AMD EPYC).", "r²SCAN single point, 12 runs: from 7 s (6 atoms, 294 k-points, light settings) to 22 s (12 atoms, 147 k-points, spin-polarised, light settings) on 4 vCPUs (AMD EPYC), summing to 2.6 min.", "r²SCAN single point (12 atoms, 192 k-points, spin-polarised, light settings): 15 s on 16 vCPUs (AMD EPYC).", "r²SCAN relaxation (6 atoms, 384 k-points, 5 steps): 17 s on 4 vCPUs (AMD EPYC).", "r²SCAN single point with band energies (6 atoms, 384 k-points, bands at 205 k-points): 16 s on 4 vCPUs (AMD EPYC).", "r²SCAN single point with density of states (6 atoms, 216 k-points, 1,728-point k-mesh for the density of states): 18 s on 4 vCPUs (AMD EPYC).", "r²SCAN+SOC single point with density of states (6 atoms, 216 k-points, 1,728-point k-mesh for the density of states): 13 s on 16 vCPUs (AMD EPYC).", "Together these used 22 vCPU-minutes."]}}